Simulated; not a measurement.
{"formula": "Mg3V2Al18", "space_group": "Fd-3m", "property": "surface energy and work function", "of": {"face": "(1 1 1)", "terminations": ["Mg, with 3 Al at 0.56 Å beneath it as cut", "3 Al, with 3 Al at 0.22 Å and 6 Al at 0.98 Å beneath it as cut"]}, "method": {"name": "r²SCAN on a slab", "program": "dft", "known_error": "In our r²SCAN tests, work functions were 0.2 eV too low on average and up to 0.7 (37 faces of 16 crystals), and five elements' mean surface energies within 21% of measurement; compounds' are untested."}, "notes": ["The surface stress is rough: in our test on one face of a metal, it went from 0.8 to 1.9 N/m with the mesh and the thickness.", "The cut breaks 23.1 Mg–Al (3.10 to 3.21 Å), 19.8 Al–Al (2.69 to 2.82 Å), 3.3 V–Al (2.57 Å) and 1.1 Mg–Mg (3.13 Å) bonds per nm², for the two new faces together.", "The slab's two sides differ, so its energy and stress are their means, and any pair of numbers is in the order of the terminations.", "The slab is bare and stoichiometric. A learned potential (PET-OMat) chose its cut and starting positions, from which r²SCAN relaxed it, with its middle held. A reconstruction may have been missed, and no other thickness was tried."], "structure": {"origin_choice": 2, "cell": {"a": 14.478}, "sites": [["Mg", "8a", 0.125, 0.125, 0.125], ["Mg", "16c", 0, 0, 0], ["V", "16d", 0.5, 0.5, 0.5], ["Al", "48f", 0.4856, 0.125, 0.125], ["Al", "96g", 0.0584, 0.0584, 0.3257]], "relaxed_in": "r²SCAN", "starting_structure": "a calculated one from the Materials Project", "slab": {"atoms": 92, "thickness_A": 16.7, "surface_cell": {"a": 10.24, "b": 10.24, "gamma": 120.0}}}, "values": {"mean_surface_energy_J_per_m2": 1.1, "work_function_eV": [4.12, 4.5], "mean_tensile_surface_stress_averaged_over_directions_N_per_m": 2.2, "outer_atoms_move_out_from_slab_middle_A": [{"Mg": -0.29}, {"Al": 0.0}]}, "ground_state": {"method": "r²SCAN", "program": "dft", "energy_above_hull_meV_per_atom": 0, "magnetic_order": "none"}, "notes_on_the_results": {"notes": ["Another cut of this face gives 1.17 J/m², as the mean of its two sides."]}, "run_times": {"this_property": ["The learned potential PET-OMat, first guess at the structure, which DFT may not use (46 atoms): 10 s on 4 vCPUs (AMD EPYC).", "The learned potential PET-OMat, screening and relaxations of candidate slabs, 4 runs: from 97 s (at most 112 atoms, 1 face) to 5.3 min (at most 200 atoms, 5 faces) on 16 vCPUs (AMD EPYC), summing to 11 min.", "r²SCAN relaxation in a fixed cell, 5 runs (92 atoms, cell with vacuum): from 49 s (16 k-points, 5 steps) to 1.9 min (12 k-points, 6 steps) on 16 vCPUs (AMD EPYC), summing to 6.4 min.", "r²SCAN single point, 8 runs: from 49 s (92 atoms, 36 k-points, cell with vacuum) to 1.8 min (92 atoms, 24 k-points, cell with vacuum) on 16 vCPUs (AMD EPYC), summing to 11 min.", "Together these used 7.5 vCPU-hours.", "These runs were for 5 cuts of its faces together."]}}